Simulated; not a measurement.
{"formula": "Sc8FeCo2", "space_group": "C2/m", "property": "relaxed structure and formation energy", "method": {"name": "r²SCAN", "program": "dft", "known_error": "On magnetic metals in our tests, it missed measured formation enthalpies by 0.08 eV per atom and volumes by 2% on average. Its competing phases and elements may have used any of our builds. Put on one zero, their energies agreed within 0.13 meV per atom in nine of ten, but about one magnetic run in fifty ended in another state."}, "notes": ["A learned potential took the relaxation's first steps, and DFT finished it. No distortion of lower symmetry was looked for, except any that an order of spins or orbitals brings, so the crystal may be unstable against one.", "The hull is built from a list of measured and predicted phases of these elements, in the same method. Most of those were relaxed by a learned potential and then loosely by DFT, which in a few left the potential's cell as it was.", "In our tests the cohesive energies of 22 transition metals missed by 0.4 eV per atom on average, and a compound carries its elements' errors in proportion.", "The states at the Fermi level are averaged over about 0.1 eV.", "A label such as Sc1 counts that element's sites, in the structure's order.", "The formation energy is relative to hcp Sc (ferromagnetic in r²SCAN, unlike the real metal; the moments lower that metal by about 40 meV per Sc atom), ferromagnetic bcc Fe and ferromagnetic fcc Co (lower in r²SCAN than its usual form).", "Our list of phases has no other structure of this formula, so none was compared.", "r²SCAN puts the magnetic metals Cr, Fe and Co too low in energy beside many of their compounds, so one that has been made can seem unstable, most of all where that element is among its competing phases. In our tests, the formation energies of CoSb, Co₂P, Zr₂Co, HfCo₂, FeGe, FeSi and Cr₃Si lay about 0.1 to 0.2 eV per atom above measured ones, but those of Pt's alloys with Cr or Fe (CrPt₃, FePt, FePt₃ and Fe₃Pt) lay about as far below.", "r²SCAN can give a metal moments that are too large, or that the real one lacks, and can choose the wrong order."], "caution": "Some of these results are doubtful; see the notes after them.", "values": {"formation_energy_eV_per_atom": -0.047, "energy_above_hull_meV_per_atom": 88, "cohesive_energy_eV_per_atom": 4.26, "band_gap_eV": 0.0, "states_at_fermi_level_per_eV_per_atom": 1.09, "unenhanced_sommerfeld_coefficient_mJ_per_K2_per_mol_of_atoms": 2.57, "density_g_per_cm3": 4.18, "volume_Å3_per_atom": 19.25, "magnetic_order": "antiferromagnetic", "kind_of_order_is_decided_in_this_method": false, "net_moment_μB_per_formula_unit": 0.0, "dimensions_of_bonding": 3, "is_polar": false, "nearest_neighbours_Å": {"Sc–Co": 2.44, "Sc–Fe": 2.71}, "neighbours": {"Sc1": "1 Fe at 2.72 Å, 2 Co at 2.82 Å and 10 Sc at 3.05 to 3.53 Å", "Sc2": "3 Co (1 at 2.60 and 2 at 2.94 Å), 1 Fe at 2.71 Å and 9 Sc at 3.05 to 3.53 Å", "Sc3": "3 Co (1 at 2.44 and 2 at 2.99 Å) and 10 Sc at 3.06 to 3.42 Å", "Sc4": "1 Co at 2.61 Å, 2 Fe at 2.76 Å and 10 Sc at 3.03 to 3.51 Å", "Fe": "8 Sc (2 at 2.71, 2 at 2.72 and 4 at 2.76 Å) [cube]", "Co": "9 Sc at 2.44 to 2.99 Å"}, "lowest_mixture_of_other_formulas": [{"formula": "Sc", "share_of_atoms": 0.515}, {"formula": "ScCo", "space_group": "Pm-3m", "share_of_atoms": 0.303, "formation_energy_eV_per_atom": -0.295, "structure_is_from": "the Materials Project"}, {"formula": "Sc2Fe3Co", "space_group": "R-3m", "share_of_atoms": 0.182, "formation_energy_eV_per_atom": -0.25, "structure_is_from": "Alexandria"}], "energy_above_that_mixture_meV_per_atom": 88}, "structure": {"cell": {"a": 15.571, "b": 4.626, "c": 6.214, "beta": 108.88}, "sites": [["Sc", "4i", 0.0971, 0, 0.4511], ["Sc", "4i", 0.1699, 0, 0.9691], ["Sc", "4i", 0.3025, 0, 0.6898], ["Sc", "4i", 0.4679, 0, 0.2052], ["Fe", "2a", 0, 0, 0], ["Co", "4i", 0.3191, 0, 0.3132]], "relaxed_in": "r²SCAN", "before_relaxation": {"source": "a calculated one from the Alexandria database", "space_group": "C2/m", "cell": {"a": 15.56, "b": 4.599, "c": 6.21, "beta": 108.54}, "sites": [["Sc", "4i", 0.0962, 0, 0.4483], ["Sc", "4i", 0.1681, 0, 0.9673], ["Sc", "4i", 0.3019, 0, 0.691], ["Sc", "4i", 0.4685, 0, 0.2049], ["Fe", "2a", 0, 0, 0], ["Co", "4i", 0.3172, 0, 0.3087]]}}, "notes_on_the_results": {"notes": ["The relaxed crystal is itself among the listed phases, one from Alexandria.", "The magnetic order is undecided, since the lowest states are too close to rank with confidence."]}, "run_times": {"relaxation_and_ground_state": ["The learned potential PET-OMat, first guess at the structure, which DFT may not use (11 atoms): 10 s on 4 vCPUs (AMD EPYC).", "r²SCAN single point (11 atoms, 48 k-points, spin-polarised): 1.9 min on 4 vCPUs (Intel Xeon).", "r²SCAN relaxation, 3 runs (spin-polarised): from 37 s (11 atoms, 200 k-points, 6 steps) to 1.8 min (22 atoms, 80 k-points, 8 steps) on 16 vCPUs (AMD EPYC), summing to 3.5 min.", "r²SCAN single point (11 atoms, 200 k-points, light settings): 15 s on 4 vCPUs (AMD EPYC).", "r²SCAN single point, 18 runs (spin-polarised): from 12 s (11 atoms, 200 k-points, light settings) to 76 s (22 atoms, 96 k-points, light settings) on 16 vCPUs (AMD EPYC), summing to 11 min.", "r²SCAN relaxation (11 atoms, 200 k-points, spin-polarised, 11 steps): 5.6 min on 16 vCPUs (AMD EPYC).", "r²SCAN single point with band energies (22 atoms, 225 k-points, bands at 178 k-points, spin-polarised): 2.2 min on 16 vCPUs (AMD EPYC).", "Together these used 6.2 vCPU-hours."]}}